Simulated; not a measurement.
{"formula": "LaRhCuSn2", "space_group": "P4/nmm", "property": "optical response and colour of a metal", "method": {"name": "r²SCAN", "program": "dft", "known_error": "In our tests on 21 metals, its reflectance near 633 nm missed the measured one by 4 percentage points in the median, but by 19 to 28 in copper, TiN and AuAl₂, and in an earlier test by 38 in VN."}, "notes": ["The spectrum is that of independent particles, without local fields or spin–orbit coupling. The free electrons' damping isn't calculated, but taken as 0.1 eV. The transitions between bands are smeared by 0.1 eV, and their lifetimes, which would smooth peaks and dips, are left out.", "A reflectance is a flat surface's at normal incidence, and the colour is that of its mirror reflection in daylight. They and ε are means over polarisations. The film is free-standing and has that mean ε, and the sunlight is AM1.5G. The sphere is far smaller than the wavelength, and a value for a range is a mean over photon energy.", "r²SCAN puts the filled d bands of Cu too high, so any transitions from them begin too low, in a true metal by some tenths of an eV. r²SCAN misplaces the f levels of La, so the transitions from or to them are unreliable.", "The lowest plasmon is taken as the first energy at which ε₁ rises through zero with an ε₂ under 2, or under 5 if that zero is sharp. The strongest peak of energy loss can lie far higher. Over 8 eV ε₁ often grazes zero, so the plasmon can be many eV wide, and another zero could have counted. Its energy hasn't been tested against measurement."], "values": {"unscreened_plasma_energy_of_free_electrons_eV": 4.64, "least_unscreened_plasma_energy_over_polarisations_eV": 3.58, "polarisation_of_plasmon_and_onset": "across c", "lowest_plasmon_eV": 13.23, "interband_onset_eV": null, "reflectance_percent": {"450 nm": 40, "550 nm": 47, "633 nm": 48, "650 nm": 51}, "permittivity_at_633_nm": {"ε1": -1.8, "ε2": 11}, "interband_ε2": {"0.5 eV": 57, "0.75 eV": 37, "1 eV": 26, "1.25 eV": 19, "1.5 eV": 16, "2 eV": 11, "3 eV": 9.4, "5 eV": 8.0}, "plasmonic_quality_−ε1/ε2_at_633_nm": 0.16, "colour_CIELAB": {"L*": 74, "a*": -2, "b*": 7, "C*": 7}, "sunlight_absorbed_by_an_opaque_piece_percent": 42, "daylight_through_a_10_nm_film_percent": 36, "width_of_hyperbolic_range_eV": 0.0, "absorption_of_a_small_sphere_in_water_um2_per_um3": {"400 to 700 nm": 22, "700 to 1350 nm": 6.9}, "mean_interband_ε2_from_800_to_2500_nm": 29}, "structure": {"origin_choice": 2, "cell": {"a": 4.542, "c": 10.571}, "sites": [["La", "2c", 0.25, 0.25, 0.2428], ["Rh", "2c", 0.25, 0.25, 0.6275], ["Cu", "2a", 0.75, 0.25, 0], ["Sn", "2b", 0.75, 0.25, 0.5], ["Sn", "2c", 0.25, 0.25, 0.8729]], "relaxed_in": "r²SCAN", "starting_structure": "a calculated one from the Open Quantum Materials Database"}, "ground_state": {"method": "r²SCAN", "program": "dft", "energy_above_hull_meV_per_atom": 11, "magnetic_order": "none"}, "notes_on_the_results": {"notes": ["The free electrons' plasma energy is 4.64 eV (5.1 across c and 3.6 along c). The plasmon is given for light polarised across c, where the crystal conducts best. That polarisation's ε₁ first rises through zero at 2.51 eV, but with an ε₂ of 11 that is too damped to count as a plasmon. The lowest zero that is sharp, or has little loss, is the plasmon at 13.23 eV.", "For light polarised across c, the ε₂ of the transitions between bands is already over 1 at 0.3 eV, the lowest energy that is looked at, so no onset is given. A clear window, in which it stays under 1 just above the plasmon, is looked for only where the plasmon lies under 5 eV.", "At 633 nm, depending on the polarisation, it reflects 50% across c and 44% along c, a contrast of 5 points by the unrounded values.", "The absorption of a small sphere of it in water has no strong, clear peak between 0.5 and 5 eV, but rises to 58 μm² per μm³ by 5 eV. The sphere's plasmon needs ε₁ near −3.5 and a small ε₂.", "From 4.51 eV to 4.89 eV, ε₁ is negative for one polarisation and positive for another, and that is the widest of several such stretches. But to count as hyperbolic it has to be larger in size than ε₂ in both, and no such range is 0.05 eV wide. Within that stretch it comes nearest at 4.70 eV, where ε is −0.79 + 7.6i across c and 0.82 + 8.2i along c."]}, "run_times": {"this_property": ["r²SCAN single point with independent-particle optics (10 atoms, 256 k-points, 128-point k-mesh for the optics, 174 bands, k·p interpolation between the k-points): 2.3 min on 4 vCPUs (AMD EPYC)."]}}